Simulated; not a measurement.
{"formula": "SnV5(PO4)6", "space_group": "P1", "property": "magnetic ground state among collinear orders", "method": {"name": "r²SCAN+U (U = 1 eV on V)", "program": "dft", "known_error": "On oxides and halides with a U in our tests, it told rightly whether a magnet has a net moment or is an antiferromagnet in 158 of 184, missed measured ordered moments by 0.3 μB on average, and gave an order to 10 of 11 that really have none. Its competing phases and elements may have used any of our builds. Put on one zero, their energies agreed within 0.13 meV per atom in nine of ten, but about one magnetic run in fifty ended in another state."}, "notes": ["The moments are spins alone, and a site's is that within a sphere whose radius is about 0.4 of its atom's shortest bond.", "A label such as V1 counts that element's sites, in the structure's order.", "The values with spin–orbit coupling rest on a further run, with no atom moved and the spins started along c. All the others leave it out.", "The polarisation is averaged over about 0.1 eV.", "With a U, an order of the d orbitals can distort a crystal far more than it really does."], "caution": "Some of these results are doubtful; see the notes after them.", "structure": {"cell": {"a": 8.462, "b": 8.473, "c": 8.501, "alpha": 60.76, "beta": 60.96, "gamma": 60.88}, "sites": [["Sn", "1a", 0, 0, 0], ["V", "1a", 0.1476, 0.1465, 0.147], ["V", "1a", 0.2872, 0.2821, 0.288], ["V", "1a", 0.4992, 0.5007, 0.5006], ["V", "1a", 0.6453, 0.6418, 0.644], ["V", "1a", 0.7888, 0.782, 0.7844], ["P", "1a", 0.1006, 0.6821, 0.3943], ["P", "1a", 0.1941, 0.5965, 0.891], ["P", "1a", 0.3971, 0.0987, 0.6852], ["P", "1a", 0.5988, 0.8888, 0.1922], ["P", "1a", 0.6858, 0.3951, 0.0998], ["P", "1a", 0.8894, 0.1886, 0.5959], ["O", "1a", 0.0372, 0.6459, 0.8216], ["O", "1a", 0.0492, 0.203, 0.4005], ["O", "1a", 0.0879, 0.8852, 0.2364], ["O", "1a", 0.1421, 0.5313, 0.3212], ["O", "1a", 0.1615, 0.7495, 0.9595], ["O", "1a", 0.2067, 0.3993, 0.0501], ["O", "1a", 0.2377, 0.0847, 0.887], ["O", "1a", 0.253, 0.6422, 0.4662], ["O", "1a", 0.3213, 0.1405, 0.5359], ["O", "1a", 0.3942, 0.5817, 0.7344], ["O", "1a", 0.4018, 0.0496, 0.2088], ["O", "1a", 0.4641, 0.2536, 0.6469], ["O", "1a", 0.5366, 0.3231, 0.1361], ["O", "1a", 0.5528, 0.8983, 0.7024], ["O", "1a", 0.5806, 0.7303, 0.3916], ["O", "1a", 0.6469, 0.4622, 0.2532], ["O", "1a", 0.6465, 0.8269, 0.0327], ["O", "1a", 0.7065, 0.5521, 0.8985], ["O", "1a", 0.7318, 0.3881, 0.5819], ["O", "1a", 0.7527, 0.9536, 0.1658], ["O", "1a", 0.8235, 0.0307, 0.6413], ["O", "1a", 0.8898, 0.2363, 0.0831], ["O", "1a", 0.8997, 0.699, 0.5488], ["O", "1a", 0.9573, 0.1544, 0.7505]], "relaxed_in": "r²SCAN+U (U = 1 eV on V)", "starting_structure": "a calculated one from the Materials Project"}, "values": {"magnetic_order": "ferrimagnetic", "kind_of_order_is_decided_in_this_method": false, "net_moment_μB_per_formula_unit": 3.0, "magnetisation_T": 0.08, "site_moments_μB": {"V1": 2.1, "V2": -1.5, "V3": 1.42, "V4": 1.98, "V5": -1.51}, "spin_polarisation_at_fermi_level_percent": 100, "whole_band_gap_of_the_insulating_spin_eV": 1.67, "with_spin_orbit": {"sizes_of_spin_moments_μB": {"V": {"from": 1.42, "to": 2.1}}, "net_spin_moment_μB_per_formula_unit": 3.0}, "without_it_on_the_same_k_points": {"sizes_of_spin_moments_μB": {"V": {"from": 1.42, "to": 2.1}}, "net_spin_moment_μB_per_formula_unit": 3.0}, "list_of_orders": [{"order": "spins opposed in none of the V1–V2 pairs at 2.92 Å, all of the V4–V5 pairs at 2.97 Å, all of the V2–V3 pairs at 4.42 Å and none of the V1–V5 pairs at 4.96 Å", "energy_meV_per_magnetic_atom": -1.9}, {"order": "spins opposed in all of the V1–V2 pairs at 2.92 Å, none of the V4–V5 pairs at 2.97 Å, all of the V2–V3 pairs at 4.42 Å and none of the V1–V5 pairs at 4.96 Å", "energy_meV_per_magnetic_atom": -1.5}, {"order": "spins opposed in all of the V1–V2 pairs at 2.92 Å, all of the V4–V5 pairs at 2.97 Å, all of the V2–V3 pairs at 4.42 Å and none of the V1–V5 pairs at 4.96 Å", "energy_meV_per_magnetic_atom": -0.4}, {"order": "parallel spins", "energy_meV_per_magnetic_atom": 0}, {"order": "the ground state's order (spins opposed in all of the V1–V2 pairs at 2.92 Å, all of the V4–V5 pairs at 2.97 Å, all of the V2–V3 pairs at 4.42 Å and all of the V1–V5 pairs at 4.96 Å)", "energy_meV_per_magnetic_atom": 0.5}]}, "ground_state": {"method": "r²SCAN+U", "program": "dft", "energy_above_hull_meV_per_atom": 48}, "notes_on_the_results": {"notes": ["By their coarse meshes of k-points, the list's energies can be several meV off.", "The crystal's structure is within 0.1 Å of space group R3.", "The crystal's relaxation began in space group R3 with 36 atoms in the primitive cell, and didn't keep that symmetry.", "The magnetic order is undecided, since the lowest states are too close to rank with confidence. One of them has opposed spins and no net moment, and the values are for another. Spins are opposed in all of the V1–V2 pairs at 2.86 Å and in all of the V4–V5 pairs at 2.92 Å.", "This is the lowest state found from 42 collinear starts. The list's distances and energies, per V, are from rougher runs with fewer k-points, on the structure relaxed from parallel spins. With the two compared states relaxed and with the full k-points, this state lies 6.8 meV per V below parallel spins. The order that is lowest in the list has no final run to set against this one, so the pattern of the opposed spins is in doubt. The list leaves out further states, from 0.0 up.", "The electrons with a U may settle in several states, and this is the lowest that a search found in this cell. The orbitals with a U have less symmetry than the starting structure, and the atoms were free to follow. A run that starts from free atoms' orbitals, with high parallel spins, ends instead in another metallic state. That lies 16 meV per atom above the lowest state that a search of the orbitals finds, with both on a starting guess that a learned potential had relaxed and DFT hadn't.", "The ground state's Fermi level lies about 0.1 eV below a gap of about 1.2 eV, with 1 hole between them for every 36 atoms. It is a half-metal, with its gap in the minority spin.", "The crystal comes out as a metal with its U, which suits insulators: a U favours moments, and an order of charges or orbitals that would open a gap can be missed."]}}